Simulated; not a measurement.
{"formula": "Be4B", "space_group": "P4/nmm", "property": "Seebeck coefficient against doping and temperature", "of": {"carriers": "holes"}, "method": {"name": "Boltzmann equation at a constant relaxation time, on HSE06's bands with spin–orbit coupling, as our own script fitted them to its levels and r²SCAN's", "program": "The DFT code and BoltzTraP2 26.3.1", "known_error": "In our tests on five undoped semimetals at 300 K, it had the wrong sign in two, and missed the measured coefficients by 8 to 79 μV/K, while it gave another, Fe₂VAl, a false gap of about 1 eV. In later tests with the DFT code on ScAs and WSi₂, whose bands overlap by over 1 eV, it had the right signs, and missed their small coefficients by up to 7 μV/K. Our only test on a doped crystal whose bands overlap by over 0.1 eV in r²SCAN was Cu₃SbSe₄, which is really a semiconductor, and there it missed measured coefficients by up to 370 μV/K."}, "notes": ["Each mass is that of one parabolic band with as many holes and the same conductivity or Seebeck coefficient. Those are of the holes alone, and count the undoped crystal's own among them. The Seebeck mass is null where no such band was found.", "The values without an axis are for grains of all orientations side by side.", "While one sign of carrier conducts, the coefficient depends on how the relaxation time changes with energy, and not on its length. The second set of values has scattering in proportion to the density of states, which in doped crystals missed measurements by more, nearly always falling short, and sometimes had the wrong sign. Among undoped semimetals it had the measured sign in CoSi, NbP, NbAs, TaAs and ScAs, but on r²SCAN's bands not in Fe₂VAl.", "Doping only moves the Fermi level in the static crystal's bands, which is crude at 10²¹ per cm³. Phonon drag and polarons are left out, and whether the crystal can be so doped or so heated isn't calculated."], "caution": "Some of these results are doubtful; see the notes after them.", "structure": {"origin_choice": 2, "cell": {"a": 3.349, "c": 6.998}, "sites": [["Be", "2a", 0.75, 0.25, 0], ["Be", "2c", 0.25, 0.25, 0.4809], ["Be", "4f", 0.75, 0.25, 0.3051], ["B", "2c", 0.25, 0.25, 0.1693]], "relaxed_in": "r²SCAN", "starting_structure": "a measured one from the Crystallography Open Database"}, "values": {"seebeck_coefficient_microvolt_per_K": null}, "ground_state": {"method": "r²SCAN", "program": "dft", "energy_above_hull_meV_per_atom": 16, "magnetic_order": "none"}, "notes_on_the_results": {"notes": ["The interpolation misses further points by about 19 meV and puts a band edge 157 meV beyond every calculated level, which is more than our check allows. So the figures are only a guide, and aren't counted as this crystal's values.", "The bands are r²SCAN's, corrected by a fit to HSE06's own levels at 108 k-points. Near the edges the fit misses a point that is left out of it by about 24 meV, on average.", "The bands have an overlap of 6.76 eV, against an overlap of 6.13 eV in r²SCAN with spin–orbit coupling. A narrow gap or an overlap can change much with the method, and these results with it.", "Within 0.3 eV of their top, the valence bands have maxima at Z (one valley), at a point near k = (0.29, 0, 0.5) (4 valleys, 0.06 eV lower) and at a point near k = (0.5, 0, 0.32) (4 valleys, 0.23 eV lower). Here k is in the reciprocal axes of the conventional cell. Valleys with a barrier of under 15 meV between them count as one.", "BoltzTraP2 interpolated the bands from 815 k-points that symmetry leaves distinct, and misses further points in and around the overlap by about 19 meV.", "If the real crystal has a gap, even HSE06 may leave it too narrow or closed, since the structure was relaxed without one, which can move the bonds that set it.", "The undoped crystal's own electrons and holes change the coefficient by 10 μV/K or more up to 10²¹ per cm³ at 300 K, up to 10²¹ at 600 K and up to 10²¹ at 900 K, and the second set's often at heavier doping and lower temperature too. Those values, of which some even have their sign reversed, hang on the overlap, and on giving electrons and holes the same relaxation time.", "The undoped values hang on the overlap, and the coefficient above all on the assumption that electrons and holes have the same relaxation time. At 600 and 900 K the two sets disagree even in its sign, so the bands alone don't settle it.", "The highest power factor is sought among the dopings of 10¹⁷ to 10²¹ per cm³ that give the coefficient the carriers' own sign, and leave the Fermi level within 0.5 eV of the overlap. At 900 K it is still rising at one of those limits. At 300, 600 and 900 K its coefficient is under 100 μV/K in size, so the carriers' own conduction of heat would leave a poor thermoelectric."]}, "run_times": {"this_property": ["r²SCAN+SOC single point with band energies, 8 runs (10 atoms, 648 k-points): from 6 s (bands at 4 k-points) to 13 s (bands at 256 k-points) on 16 vCPUs (AMD EPYC), summing to 72 s.", "Gaussian-process model of a hybrid's correction to the bands, 5 runs: 1 to 2 s each on 4 vCPUs (AMD EPYC), summing to 8 s.", "HSE06+SOC single point with band energies, 4 runs (10 atoms, 108 k-points, light settings): from 14 s to 21 s (both of those: bands at 20 k-points) on 16 vCPUs (AMD EPYC), summing to 69 s.", "BoltzTraP2, band interpolation and Boltzmann transport (10 atoms, 14 bands, 815 irreducible k-points): 46 s on 4 vCPUs (AMD EPYC).", "BoltzTraP2, band interpolation and search for valleys (10 atoms, 14 bands, 815 irreducible k-points): 36 s on 4 vCPUs (AMD EPYC).", "Together these used 44 vCPU-minutes."]}}